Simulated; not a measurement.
{"formula": "MgHf2Rh2", "space_group": "P4/mbm", "property": "electric field gradients and quadrupole couplings", "method": {"name": "r²SCAN", "program": "dft", "known_error": "In our tests on 74 crystals, 83 quadrupole couplings of various elements lay typically 10% from the measured ones, and within 25% four times in five, though small ones can be far off."}, "notes": ["The gradients are for atoms at rest. Vzz is the tensor's principal value of largest size. A coupling is the size of eQVzz/h, for the isotope's tabulated quadrupole moment Q (Stone, IAEA, INDC(NDS)-0833, 2021).", "Spin–orbit coupling is left out, which can move the gradients at and beside Hf. In our tests it moved some heavy elements' by next to nothing, and Bi's in Bi₂Se₃ by over half."], "caution": "Some of these results are doubtful; see the notes after them.", "structure": {"cell": {"a": 7.664, "c": 3.131}, "sites": [["Mg", "2a", 0, 0, 0], ["Hf", "4h", 0.1557, 0.6557, 0.5], ["Rh", "4g", 0.3603, 0.8603, 0]], "relaxed_in": "r²SCAN", "starting_structure": "a calculated one from the Alexandria database"}, "values": {"sites": {"Mg": {"Vzz_1e21_V_per_m2": 2.74, "asymmetry": 0.0, "Vzz_axis": "along c (towards a neighbouring Mg)", "isotope": "25Mg", "quadrupole_coupling_size_MHz": 13.2, "highest_NQR_line_MHz": 3.96}, "Hf": {"Vzz_1e21_V_per_m2": 16.3, "asymmetry": 0.55, "isotope": "177Hf", "quadrupole_coupling_size_MHz": 1331, "highest_NQR_line_MHz": 276}, "Rh": {"Vzz_1e21_V_per_m2": 4.93, "asymmetry": 0.18}}}, "ground_state": {"method": "r²SCAN", "program": "dft", "energy_above_hull_meV_per_atom": 61, "magnetic_order": "none"}, "notes_on_the_results": {"notes": ["At Hf and Rh, a coarser mesh of k-points may change the gradient by up to a quarter, or by 0.04 × 10²¹ V/m² where it is small."]}, "run_times": {"this_property": ["r²SCAN single point with electric field gradients (10 atoms, 2,106 k-points): 13 s on 16 vCPUs (AMD EPYC).", "r²SCAN single point with electric field gradients (10 atoms, 980 k-points): 27 s on 4 vCPUs (AMD EPYC).", "Together these used 5.3 vCPU-minutes."]}}